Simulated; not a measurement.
{"formula": "C6H4Cl5NSTe2", "space_group": "P-1", "property": "orbital make-up of the electronic states", "method": {"name": "r²SCAN+rVV10, with Löwdin's projections of the states", "program": "our DFT code", "known_error": "In our tests on 61 crystals, our DFT code and VASP agreed within 0.05 eV on a centre and 1 point on a share nine times in ten, but another choice of orbitals often changes a share by 10 to 60% of itself, and typically moves a centre by 0.1 eV, or by 0.3 for an early metal's d and 0.7 for a metal's p."}, "notes": ["Our DFT code projects the states on free atoms' orbitals, made orthogonal by Löwdin's method, and our own script averages over energy, so counts and shares are approximate.", "A shell's centre is the mean energy of the middle 80% of its filled states, over all its element's atoms, and its marks are the means around their 10% and 90% points. Its count includes its share of the bonds, so a formally empty shell has one too.", "What a shell has below the lowest energy that is counted, as in the 2s bands of N, O and F, is left out, so its count can be short.", "Energies are from the valence-band top, and states are counted down to −12 eV, or −17 for Te 5s. A shell may have gaps between its marks, so its centre is a mean and needn't be a level. Weight in a distant band can pull a mark far out, and the centre too.", "The shares of the highest filled and the lowest empty state are means over any states that are degenerate with them. Those within 0.3 eV can differ, since a flatter band nearby can outweigh that state.", "The rest of the states lies in shells that aren't named, such as most elements' outer s, or in no orbital, as between the atoms.", "These states are calculated without spin–orbit coupling, which would split Te 5p."], "caution": "The crystal's structure or ground state is in some doubt; see the notes after the results.", "structure": {"cell": {"a": 7.986, "b": 8.369, "c": 10.934, "alpha": 82.21, "beta": 71.52, "gamma": 74.52}, "sites": [["C", "2i", 0.0923, 0.3457, 0.1966], ["C", "2i", 0.1372, 0.4663, 0.2528], ["C", "2i", 0.1442, 0.3391, 0.0655], ["C", "2i", 0.2416, 0.5766, 0.1688], ["C", "2i", 0.2398, 0.4525, 0.9843], ["C", "2i", 0.2875, 0.5699, 0.0343], ["H", "2i", 0.0171, 0.2604, 0.2589], ["H", "2i", 0.1105, 0.2472, 0.0224], ["H", "2i", 0.275, 0.4473, 0.8806], ["H", "2i", 0.3597, 0.6567, 0.9712], ["N", "2i", 0.0788, 0.4812, 0.3795], ["Te", "2i", 0.1405, 0.6469, 0.4579], ["Te", "2i", 0.3677, 0.9828, 0.6857], ["S", "2i", 0.3032, 0.7141, 0.2368], ["Cl", "2i", 0.0616, 1.0019, 0.8156], ["Cl", "2i", 0.2583, 0.0155, 0.4566], ["Cl", "2i", 0.3053, 0.294, 0.6775], ["Cl", "2i", 0.4126, 0.6738, 0.6834], ["Cl", "2i", 0.4632, 0.9521, 0.8752]], "relaxed_in": "r²SCAN+rVV10", "starting_structure": "a measured one from the Crystallography Open Database"}, "values": {"filled_shells": {"C 2p": {"electrons_per_atom": 2.7, "centre_eV": -4.7, "lower_mark_eV": -9.3, "upper_mark_eV": -0.8}, "H 1s": {"electrons_per_atom": 0.7, "centre_eV": -5.47, "lower_mark_eV": -9.5, "upper_mark_eV": -3.1}, "N 2p": {"electrons_per_atom": 3.7, "centre_eV": -4.15, "lower_mark_eV": -8.8, "upper_mark_eV": -1.1}, "Te 5s": {"electrons_per_atom": 1.8, "centre_eV": -10.41, "lower_mark_eV": -15.7, "upper_mark_eV": -2.4}, "Te 5p": {"electrons_per_atom": 2.5, "centre_eV": -3.75, "lower_mark_eV": -5.9, "upper_mark_eV": -0.6}, "S 3p": {"electrons_per_atom": 3.9, "centre_eV": -3.03, "lower_mark_eV": -6.7, "upper_mark_eV": -0.7}, "Cl 3p": {"electrons_per_atom": 5.4, "centre_eV": -2.05, "lower_mark_eV": -4.5, "upper_mark_eV": -0.9}}, "shares_within_0.3_eV_of_the_valence_band_top_percent": {"C 2p": 38, "Cl 3p": 30, "Te 5p": 11, "S 3p": 10, "N 2p": 6, "Te 5s": 4, "the rest": 1}, "shares_within_0.3_eV_of_the_conduction_band_bottom_percent": {"C 2p": 30, "Te 5p": 25, "S 3p": 21, "N 2p": 19, "Cl 3p": 3, "the rest": 2}, "shares_of_the_highest_filled_state_percent": {"C 2p": 64, "S 3p": 12, "N 2p": 11, "Cl 3p": 7, "Te 5p": 5, "Te 5s": 1, "the rest": 1}, "shares_of_the_lowest_empty_state_percent": {"C 2p": 28, "Te 5p": 26, "N 2p": 21, "S 3p": 20, "Cl 3p": 3, "the rest": 2}}, "ground_state": {"method": "r²SCAN+rVV10", "program": "our DFT code", "energy_above_hull_meV_per_atom": 222, "magnetic_order": "none"}, "notes_on_the_results": {"notes": ["The remaining notes are on the crystal's structure and ground state.", "In our tests on crystals of molecules, so narrow a gap in r²SCAN+rVV10 was typically 25 to 40% narrower than HSE06's, which may itself be too narrow."]}, "run_times": {"this_property": ["Our DFT code, r²SCAN+rVV10 single point with density of states (38 atoms, 36 k-points, 336-point k-mesh for the density of states): 3.7 min on 16 vCPUs (Intel Xeon)."]}}